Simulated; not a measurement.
{"material": "amorphous Al₆₇Ge₁₅Ca₁₃B₅ oxide", "family": "silicate glasses and oxynitrides", "design": {"base": "Al", "second": "Ge", "second_percent": 15, "third": "B", "third_percent": 5, "fourth": "Ca", "fourth_percent": 13, "nitrogen": 0}, "nominal_atomic_percent": {"Al": 26.69, "B": 1.99, "Ca": 5.18, "Ge": 5.98, "O": 60.16}, "method": "One cell of this glass, which learned potentials quenched from the melt and DFT then relaxed. One cell's values scatter about the glass's. Springs kept the hot anions from pairing. So fast a quench leaves more disorder than a real glass has, and the composition may really crystallise or unmix. VASP then calculated the cells in r²SCAN+rVV10 at one k-point, without spin. A cell counts as relaxed if no force is over 0.15 eV/Å. A learned potential proposes how the ions follow a strain or a field, and directions in which it slides are pinned. That can leave one cell's modulus a fifth too high. The moduli are Voigt's averages, an upper bound. Neighbours are counted within 1.32 times the cation's usual distance to its three nearest anions, and their means are over the cations. The mean bond length averages each kind of bond's median. The formation energy is from the elements' crystals and molecules, whose runs had their own cutoff and k-meshes, with no correction. The electrons' responses are plain r²SCAN's. The spectrum is of independent electrons on a finer mesh, with the empty bands raised by HSE06's shift. Tauc's line is fitted where α is 30,000 to 200,000 per cm, and no gap is given where it ends well below the cells' lowest transitions. The index is at 633 nm, from ε∞ in a finite field, with that spectrum's dispersion.", "check_against_measurements": {"summary": "Against measurements on dense films and bulk glasses of oxides and oxynitrides, this method's mean error, and its root-mean-square error in a change, were: density 1% low and 5% (45 cases); Young's modulus 18% low and 21% (29 cases); index 1% high and 3% (34 cases); dielectric constant κ 3% low and 37% (76 cases); Tauc gap 13% low and 23% (31 cases, and 1 with no value). Over amorphous materials of all sorts, they were 1% high and 2% for 50 bond lengths, and 1% high and 13% for 53 coordination numbers. No formation energy or thermal conductivity was compared.", "properties": {"density": {"bar": "met", "least_change_taken_as_resolved": "12%"}, "Young's modulus": {"bar": "missed, with an error in a change of 21% (23% among films), against a bar of 11% and 64% for predicting no change", "least_change_taken_as_resolved": "26%"}, "refractive index": {"bar": "missed, with an error in a change of 4.1% among films, against a bar of 3.5% and 19% for predicting no change", "least_change_taken_as_resolved": "7%"}, "dielectric constant κ": {"bar": "missed, with an error in a change of 37% (45% among films), against a bar of 15% and 90% for predicting no change", "least_change_taken_as_resolved": "45%"}, "Tauc gap": {"bar": "missed, with an error in a change of 23%, against a bar of 9% and 39% for predicting no change", "least_change_taken_as_resolved": "26%"}, "mean bond length": {"bar": "missed, with an error in a change of 2.7% among films, against a bar of 2% and 22% for predicting no change", "least_change_taken_as_resolved": "4%"}, "mean coordination number": {"bar": "missed, with an error in a change of 13% (15% among films), against a bar of 10% and 69% for predicting no change", "least_change_taken_as_resolved": "17%"}}}, "atoms_in_the_cell": {"Al": 26, "B": 2, "Ca": 5, "Ge": 6, "O": 59}, "density_g_per_cm3": 3.351, "youngs_modulus_gpa": 123.495, "mean_coordination": 4.615, "mean_bond_length_angstrom": 1.893, "formation_energy_ev_per_atom": -2.971, "static_dielectric_constant": 8.63, "refractive_index": 1.689, "tauc_gap_ev": 5.101, "bulk_modulus_gpa": 99.013, "shear_modulus_gpa": 47.787, "electronic_dielectric_constant": 2.806, "hse06_gap_between_levels_at_gamma_ev": 5.311, "failures": [], "structure_from_the_learned_potential": {"cubic_cell_side_angstrom": 10.466, "positions_angstrom": {"Al": [[5.723, 9.796, 9.971], [2.136, 9.235, 2.348], [9.456, 5.969, 5.138], [5.595, 5.592, 10.174], [9.164, 3.462, 2.074], [3.305, 8.517, 8.783], [5.725, 2.407, 9.734], [8.76, 2.096, 7.743], [1.782, 10.364, 0.086], [1.045, 5.399, 2.538], [6.898, 8.823, 1.824], [7.938, 3.093, 4.921], [4.138, 7.523, 1.29], [2.754, 5.668, 8.211], [4.522, 5.386, 5.18], [10.255, 5.276, 8.371], [7.927, 7.851, 9.341], [1.425, 4.975, 5.618], [0.985, 7.502, 10.381], [1.439, 2.635, 3.354], [4.156, 1.465, 1.569], [0.892, 0.057, 7.585], [4.468, 2.658, 4.031], [8.124, 3.682, 9.652], [2.325, 2.485, 6.4], [7.09, 1.079, 3.055]], "B": [[8.244, 0.441, 5.522], [5.576, 8.173, 4.499]], "Ca": [[5.842, 7.426, 7.202], [8.903, 0.544, 0.072], [2.81, 8.03, 5.19], [6.678, 5.825, 3.052], [5.455, 0.584, 6.389]], "Ge": [[0.486, 0.154, 4.553], [9.023, 8.676, 6.456], [3.013, 4.245, 0.401], [0.837, 2.415, 9.227], [6.065, 3.66, 7.123], [9.108, 6.354, 0.794]], "O": [[3.879, 5.193, 9.562], [2.632, 5.174, 1.801], [7.649, 10.391, 1.909], [3.09, 2.381, 2.856], [1.376, 0.738, 5.966], [1.18, 6.253, 8.982], [4.987, 4.319, 3.919], [10.017, 3.409, 8.418], [4.801, 9.394, 8.526], [5.489, 6.83, 4.903], [1.538, 3.842, 10.018], [4.097, 2.878, 0.422], [7.562, 1.914, 9.101], [6.436, 6.811, 9.297], [8.832, 7.569, 5.109], [3.82, 2.054, 5.571], [9.625, 7.71, 10.005], [2.873, 5.853, 5.153], [0.467, 1.221, 3.215], [1.423, 9.292, 3.941], [1.955, 9.706, 8.888], [5.4, 1.577, 2.886], [7.11, 0.588, 4.711], [5.147, 5.116, 6.849], [5.341, 8.806, 0.919], [2.946, 7.738, 10.363], [1.967, 1.757, 8.034], [8.947, 2.813, 0.51], [8.108, 2.566, 3.21], [4.948, 9.043, 5.343], [8.179, 7.643, 7.622], [8.982, 5.323, 9.71], [3.235, 7.955, 2.712], [9.317, 10.161, 4.866], [7.408, 9.459, 9.755], [2.997, 0.078, 1.373], [6.427, 4.027, 10.154], [0.805, 1.304, 0.112], [8.762, 1.863, 5.971], [0.511, 5.805, 4.172], [7.786, 7.414, 1.277], [0.992, 9.051, 0.965], [8.588, 5.12, 1.962], [5.16, 6.104, 1.301], [7.734, 3.893, 7.69], [7.917, 10.119, 6.698], [6.321, 2.834, 5.6], [3.34, 7.248, 7.576], [5.15, 2.496, 8.07], [10.396, 5.526, 6.607], [0.226, 8.995, 6.923], [8.261, 4.78, 4.761], [6.301, 8.353, 3.386], [0.412, 3.743, 2.457], [1.433, 3.286, 5.014], [10.008, 0.933, 8.356], [5.378, 0.925, 0.158], [0.371, 6.457, 1.3], [2.255, 4.312, 7.162]]}}, "structure_relaxed_by_dft": {"cubic_cell_side_angstrom": 10.45, "positions_angstrom": {"Al": [[5.726, 9.776, 9.959], [2.134, 9.208, 2.345], [9.438, 5.961, 5.127], [5.604, 5.579, 10.162], [9.159, 3.439, 2.058], [3.299, 8.499, 8.777], [5.704, 2.398, 9.725], [8.744, 2.087, 7.729], [1.788, 10.348, 0.086], [1.051, 5.401, 2.535], [6.89, 8.809, 1.848], [7.919, 3.095, 4.909], [4.139, 7.501, 1.294], [2.753, 5.655, 8.2], [4.507, 5.389, 5.172], [10.239, 5.265, 8.363], [7.939, 7.841, 9.273], [1.415, 4.966, 5.614], [0.98, 7.484, 10.365], [1.44, 2.636, 3.34], [4.152, 1.458, 1.564], [0.899, 0.063, 7.573], [4.465, 2.658, 4.021], [8.117, 3.67, 9.635], [2.327, 2.483, 6.395], [7.081, 1.082, 3.04]], "B": [[8.22, 0.453, 5.513], [5.543, 8.187, 4.511]], "Ca": [[5.818, 7.417, 7.195], [8.889, 0.521, 0.057], [2.777, 8.03, 5.215], [6.679, 5.829, 3.064], [5.449, 0.583, 6.393]], "Ge": [[0.481, 0.161, 4.54], [9.016, 8.67, 6.402], [3.016, 4.242, 0.403], [0.832, 2.412, 9.221], [6.054, 3.657, 7.12], [9.083, 6.345, 0.803]], "O": [[3.887, 5.188, 9.544], [2.641, 5.171, 1.81], [7.637, 10.381, 1.893], [3.087, 2.375, 2.845], [1.377, 0.743, 5.953], [1.179, 6.247, 8.966], [4.979, 4.321, 3.916], [9.993, 3.402, 8.407], [4.792, 9.374, 8.523], [5.466, 6.836, 4.903], [1.537, 3.845, 10.004], [4.094, 2.865, 0.413], [7.538, 1.9, 9.077], [6.461, 6.793, 9.288], [8.836, 7.568, 5.048], [3.816, 2.052, 5.557], [9.599, 7.703, 9.99], [2.857, 5.855, 5.153], [0.451, 1.232, 3.2], [1.412, 9.277, 3.931], [1.953, 9.688, 8.871], [5.399, 1.59, 2.871], [7.088, 0.595, 4.697], [5.135, 5.118, 6.839], [5.35, 8.774, 0.913], [2.946, 7.715, 10.352], [1.964, 1.751, 8.023], [8.945, 2.788, 0.495], [8.107, 2.557, 3.206], [4.913, 9.044, 5.372], [8.173, 7.618, 7.561], [8.969, 5.311, 9.694], [3.235, 7.933, 2.715], [9.296, 10.144, 4.858], [7.403, 9.434, 9.712], [3.0, 0.07, 1.379], [6.42, 4.011, 10.141], [0.81, 1.3, 0.124], [8.75, 1.867, 5.955], [0.503, 5.788, 4.167], [7.807, 7.407, 1.384], [0.997, 9.031, 0.957], [8.552, 5.08, 1.94], [5.167, 6.088, 1.304], [7.725, 3.888, 7.684], [7.896, 10.108, 6.688], [6.309, 2.828, 5.594], [3.339, 7.234, 7.568], [5.125, 2.496, 8.064], [10.372, 5.511, 6.598], [0.237, 8.986, 6.897], [8.228, 4.783, 4.764], [6.264, 8.394, 3.404], [0.415, 3.746, 2.443], [1.428, 3.278, 5.004], [9.99, 0.925, 8.341], [5.375, 0.914, 0.168], [0.371, 6.443, 1.297], [2.249, 4.299, 7.154]]}}, "run_times": ["melt and quench on the learned potential PET-MAD-S 1.6 (with VASP's single points, to correct its pressure), 6 runs (98 to 103 atoms): 6,110 to 7,718 s each on 4 vCPUs (AMD EPYC).", "r²SCAN+rVV10 relaxation in VASP, 6 runs (98 to 103 atoms): 410 to 1,129 s each on 16 vCPUs (AMD EPYC, Intel Xeon).", "r²SCAN response to a field in VASP, 4 runs (98 to 103 atoms): 592 to 1,519 s each on 16 vCPUs (AMD EPYC, Intel Xeon).", "r²SCAN+rVV10 force constants in VASP, 4 runs (98 to 103 atoms): 772 to 1,295 s each on 16 vCPUs (AMD EPYC).", "r²SCAN+rVV10 elastic constants in VASP, 6 runs (98 to 103 atoms): 1,143 to 1,688 s each on 16 vCPUs (AMD EPYC, Intel Xeon).", "HSE06 levels in VASP, 4 runs (98 to 103 atoms): 134 to 196 s each on 16 vCPUs (AMD EPYC, Intel Xeon).", "r²SCAN optical spectrum in VASP, 4 runs (98 to 103 atoms): 510 to 779 s each on 16 vCPUs (AMD EPYC, Intel Xeon)."]}